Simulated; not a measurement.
{"formula": "C20H14CdO10", "space_group": "P-1", "property": "spin–orbit splittings at the band edges", "method": {"name": "r²SCAN with spin–orbit coupling", "program": "dft", "known_error": "In our tests on 11 semiconductors with no atom heavier than tellurium, r²SCAN's split-off energies were typically 5% under the measured ones (in Carrier and Wei, arXiv:cond-mat/0403409), while its gaps are usually too narrow, and its spin splittings have had only one test against measurement (Sakano et al., arXiv:1205.3005)."}, "notes": ["The bands, and so the gap, were made self-consistent with spin–orbit coupling, with no atom moved.", "The crystal has an inversion, which with time reversal keeps every level twofold, so no band's spins are split.", "Coordinates of k are in the reciprocal axes of the conventional cell.", "The remaining notes are on the crystal's structure and ground state.", "In a crystal of molecules, the gap in r²SCAN+rVV10 was typically 35 to 45% narrower than by G₀W₀ in our tests."], "structure": {"cell": {"a": 6.608, "b": 6.716, "c": 10.401, "alpha": 94.42, "beta": 91.72, "gamma": 111.37}, "sites": [["Cd", "1a", 0, 0, 0], ["H", "2i", 0.0933, 0.6894, 0.4571], ["H", "2i", 0.1245, 0.6702, 0.9178], ["H", "2i", 0.1296, 0.424, 0.0846], ["H", "2i", 0.1578, 0.1961, 0.3718], ["H", "2i", 0.1702, 0.687, 0.6933], ["H", "2i", 0.226, 0.7096, 0.2347], ["H", "2i", 0.4557, 0.2512, 0.2226], ["C", "2i", 0.2308, 0.1986, 0.7514], ["C", "2i", 0.2548, 0.7119, 0.4962], ["C", "2i", 0.2985, 0.7115, 0.6267], ["C", "2i", 0.322, 0.2235, 0.4082], ["C", "2i", 0.3686, 0.2255, 0.5393], ["C", "2i", 0.3879, 0.735, 0.275], ["C", "2i", 0.4216, 0.7423, 0.4105], ["C", "2i", 0.4473, 0.2404, 0.8057], ["C", "2i", 0.4897, 0.2555, 0.3257], ["C", "2i", 0.4979, 0.2542, 0.949], ["O", "2i", 0.0058, 0.3063, 0.1155], ["O", "2i", 0.064, 0.1686, 0.8087], ["O", "2i", 0.2031, 0.1942, 0.6199], ["O", "2i", 0.3141, 0.6212, 0.0096], ["O", "2i", 0.3592, 0.1407, 0.0196]], "relaxed_in": "r²SCAN+rVV10", "starting_structure": "a measured one from the Crystallography Open Database"}, "values": {"r²SCAN_gap_without_the_coupling_eV": 2.79, "r²SCAN_gap_with_the_coupling_eV": 2.79, "valence_top_at": "near k = (0.46, −0.08, 0.04)", "conduction_bottom_at": "zone-boundary point k = (0.5, −0.5, 0)", "valence_spin_splitting_meV": 0, "valence_spin_splitting_coefficient_α_eV_Å": 0, "conduction_spin_splitting_meV": 0, "conduction_spin_splitting_coefficient_α_eV_Å": 0}, "ground_state": {"method": "r²SCAN+rVV10", "program": "dft", "energy_above_hull_meV_per_atom": 195, "magnetic_order": "none"}, "notes_on_the_results": {"notes": ["Without the coupling, neither edge is a threefold level that lies clear of the other bands, so no split-off energy is given."]}, "run_times": {"this_property": ["r²SCAN single point, 2 runs (45 atoms): 7 s (24 k-points) and 31 s (90 k-points) on 16 vCPUs (AMD EPYC).", "r²SCAN single point with band energies, 3 runs (45 atoms, 24 k-points): from 9 s (bands at 15 k-points) to 57 s (bands at 88 k-points) on 16 vCPUs, summing to 99 s.", "r²SCAN+SOC single point with band energies (45 atoms, 24 k-points, with a search for the band edges over many further k-points): 21 s on 16 vCPUs (AMD EPYC).", "Together these used 42 vCPU-minutes."]}}